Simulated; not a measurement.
{"formula": "SnHPO4", "space_group": "P2_1/c", "property": "point defect", "of": {"defect": "O vacancy", "site": ["O", "4e", 0.4878, 0.0805, 0.7699]}, "method": {"name": "DD-RSH-CAM supercell at one k-point, with the atoms held where r²SCAN+rVV10 left them after a search in PBEsol, and corrected for its size", "program": "VASP 6.6.1, with our DFT code for the band gap and the permittivities, and pydefect 0.10.1 for the correction", "known_error": "Seven anion vacancies' levels were 0.2 eV from measured ones on average."}, "notes": ["Only the nearest neighbours are listed, so longer bonds may be left out.", "In our tests on nine oxides of Zn, Cd or main-group metals, DD-RSH-CAM's gap was always wider than the measured one, by 0.7 eV on average. So this gap may be too wide, and levels may lie nearer one edge or both than is given.", "The remaining notes are on the crystal's structure and ground state.", "The gap in r²SCAN+rVV10 is typically 20 to 30% too narrow, by our tests."], "caution": "Some of these results are doubtful; see the notes after them.", "values": {"host_band_gap_eV": 5.69, "stable_charges": [2, 0], "further_charges_may_be_stable": true, "transition_levels": [{"charges": "+2/0", "above_valence_band_eV": 2.19, "below_conduction_band_eV": 3.49}]}, "structure": {"cell": {"a": 4.595, "b": 13.431, "c": 5.753, "beta": 98.37}, "sites": [["Sn", "4e", 0.0609, 0.1552, 0.119], ["H", "4e", 0.4118, 0.0131, 0.7093], ["P", "4e", 0.4184, 0.6506, 0.9251], ["O", "4e", 0.186, 0.7183, 0.7864], ["O", "4e", 0.3127, 0.2135, 0.4658], ["O", "4e", 0.3039, 0.59, 0.1151], ["O", "4e", 0.4878, 0.0805, 0.7699]], "relaxed_in": "r²SCAN+rVV10", "starting_structure": "a measured one from the Crystallography Open Database"}, "ground_state": {"method": "r²SCAN+rVV10", "program": "our DFT code", "energy_above_hull_meV_per_atom": 0, "magnetic_order": "none"}, "notes_on_the_results": {"notes": ["Charges from +4 to 0 were calculated, in a supercell of 112 atoms whose images lie 10.1 Å apart. There, at one mean-value k-point, away from Γ, VASP relaxed ten defect structures with PBEsol, and then, with r²SCAN+rVV10, the best at each charge that the defect held. A relaxation stops, often at its first step in the second functional, once it is predicted to gain under 4 meV more in the first or 8 meV in the second, and that gain is counted. One that runs out of steps may have up to 50 meV left. The size correction (after Kumagai and Oba) uses a static permittivity of 10 to 44 by axis. Of three sites it is on the one that is lowest at a charge of +2, by 0.02 and 1.44 eV in PBEsol. Its other charges were started only there, and on another site its levels may differ. Of the four sites that O has, only three were calculated.", "VASP then ran DD-RSH-CAM on three of the defect's structures and on the perfect cell, with the atoms held. Those are the states that were stable in r²SCAN or might become so, and the hybrid hasn't tested any other charge. The valence-band top is the perfect cell's highest level, moved by r²SCAN's step from its k-point to the true top, and the gap of 5.7 eV is DD-RSH-CAM's by our DFT code. These values leave out spin–orbit coupling, which narrows the ground state's gap by 0.03 eV. DD-RSH-CAM's share of exact exchange falls from 100% at short range to 30% at long range, which is the inverse of the crystal's electronic permittivity, and is half way between at 0.4 Å.", "As the Fermi level rises through the gap, the defect's charge goes from +2 to 0. (+2/0) lies 2.19 eV above the valence-band top and 3.49 eV below the conduction-band bottom. It takes more than one electron at once (negative U), and there the charge +1 lies 1.98 eV higher. No negative state was found to be stable in the gap.", "Counting from the valence-band top, the study from r²SCAN+rVV10's energies, in HSE06's gap of 4.5 eV, has (+2/0) at 1.27 eV. That puts (+2/0) 3.18 eV below HSE06's conduction-band bottom.", "At a charge of +2, one H atom nearby moves 1.2 Å away from the site, and then has 1 O at 0.97 Å, and one O and one P have formed a bond of 1.67 Å. At a charge of 0, one H atom nearby moves 1.0 Å, into the empty site, and then has 1 P at 1.40 Å.", "At a charge of +2, DD-RSH-CAM leaves a force of 1.5 eV/Å, net of any in the perfect cell, on an atom, so that state might gain up to some tenths of an eV by relaxing.", "No run was made at a negative charge, since the search stops where PBEsol shows no level of the defect's own for more electrons, so such a state isn't ruled out."]}, "run_times": {"this_property": ["Our DFT code, r²SCAN DFPT permittivity and Born charges with their ground state (28 atoms, 30 k-points, further k-points of its own for the field's response): 31 s on 16 vCPUs (AMD EPYC).", "Our DFT code, RPA@r²SCAN dielectric matrix at one q-point with its ground state (28 atoms, 3 k-points, 1,465 empty bands, 150 eV screening cutoff): 33 s on 16 vCPUs (AMD EPYC).", "Our DFT code, DD-RSH-CAM single point (28 atoms, 16 k-points): 52 s on 16 vCPUs (AMD EPYC).", "Our DFT code, r²SCAN single point (28 atoms, 30 k-points): 19 s on 4 vCPUs (AMD EPYC).", "Our DFT code, r²SCAN single point (28 atoms, 112 k-points): 16 s on 16 vCPUs (AMD EPYC).", "Our DFT code, r²SCAN single point with band energies, 2 runs (28 atoms, 30 k-points): 16 s (bands at 72 k-points) and 17 s (bands at 17 k-points) on 16 vCPUs.", "Our DFT code, HSE06 single point (28 atoms, 16 k-points): 72 s on 16 vCPUs (AMD EPYC).", "Our DFT code, r²SCAN single point with band energies (28 atoms, 72 k-points, bands at 4 k-points): 16 s on 16 vCPUs (AMD EPYC).", "Our DFT code, r²SCAN DFPT Γ-point phonons, permittivity and Born charges with their ground state (28 atoms, 30 k-points, further k-points of its own for the field's response): 73 s on 16 vCPUs (AMD EPYC).", "pydefect, finite-size charge corrections, 13 runs: 2 to 5 s each on 4 vCPUs, summing to 44 s.", "Its runs, timed or not, include those on the perfect crystal, and the semilocal search for the defect's structures."]}}